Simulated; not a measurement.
{"formula": "CoBr2", "space_group": "P-3m1", "property": "the elastic constants, and the bulk, shear and Young's moduli, in a hybrid", "method": {"name": "small strains in a hybrid, starting from the crystal as relaxed in B3LYP", "program": "dft", "run_in": "B3LYP", "as_run": ["The DFT code strained the relaxed crystal in B3LYP. Its stresses aren't corrected for its coarse k-mesh, since r²SCAN may not hold this insulator's state."], "by_quantity": ["elastic constant C₁₁, elastic constant C₁₂, elastic constant C₁₃, elastic constant C₃₃, elastic constant C₄₄, elastic constant C₆₆: B3LYP; from a calculation that gave no moduli"], "in_general": "The crystal is strained slightly along each independent direction, in the hybrid that relaxed it and its own magnetic order. Each cell's atoms are relaxed on a coarse k-mesh, and r²SCAN's change of stress on a fine one corrects for that, except in a magnetic or correlated insulator, or where a strain nearly closes r²SCAN's gap. The moduli are Hill's means at 0 K. The DFT code relaxes the crystal and each strained cell's atoms, and gives the stresses. Our own scripts combine them and fit the constants."}, "caution": "Some of these results are doubtful; see the notes after them.", "structure": {"cell": {"a": 3.846, "c": 9.086}, "sites": [["Co", "1a", 0, 0, 0], ["Br", "2d", "1/3", "2/3", 0.1578]], "relaxed_in": "B3LYP", "starting_structure": "a calculated one from the Materials Project"}, "values": {"bulk_modulus_in_GPa": null, "shear_modulus_in_GPa": null, "Young's_modulus_in_GPa": null}, "notes_on_the_results": {"notes": ["The DFT code strained the relaxed crystal in B3LYP. Its stresses aren't corrected for its coarse k-mesh, since r²SCAN may not hold this insulator's state.", "Elastic constants in GPa (atoms relaxed under strains of about 1%, x along a and y in the plane of a and b): C₁₁ = 41.0, C₁₂ = 14.4, C₁₃ = 0.1, C₃₃ = 0.4, C₄₄ = 0.2, C₁₄ = 0.1.", "Hill's mean would give a bulk modulus of 6.4 GPa and a shear modulus of 3.8 GPa. Those may be far off, and don't count as results, since the strain ε₃ costs too little to tell whether the crystal is mechanically stable."], "on_the_method": {"caveats": ["Its layers, chains or molecules are all but unbound in this functional, so its volume probably depends on where the relaxation stopped."]}}, "run_times": {"this_calculation": ["B3LYP relaxation in a fixed cell for the elastic constants, 5 runs (3 atoms, 50 k-points, spin-polarised): from 11 s (1 step) to 2.3 min (5 steps) on 16 vCPUs, summing to 6.5 min."]}}